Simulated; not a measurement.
{"formula": "Ba6PtAu2Zn", "space_group": "R3", "property": "plasma frequency and Fermi velocity", "method": {"name": "r²SCAN", "program": "The DFT code and BoltzTraP2 26.3.1", "known_error": "In our tests on 28 metals, its plasma frequencies missed the measured ones by 13% in the median and were mostly too high, most of all in the magnets Fe and FeSn, at 1.7 and 2.6 times the measured."}, "notes": ["BoltzTraP2 interpolated the bands from 604 irreducible k-points. The sums over the Fermi surface are at 300 K, without spin–orbit coupling. The plasma frequency is Drude's, unscreened. All electrons are taken to have one mean free path λ, which isn't calculated. Correlations that make electrons heavier are left out."], "structure": {"cell": {"a": 8.17, "c": 22.769}, "sites": [["Ba", "9b", 0.004, 0.3239, 0], ["Ba", "9b", 0.0109, 0.6972, 0.8396], ["Pt", "3a", 0, 0, 0.9237], ["Au", "3a", 0, 0, 0.2531], ["Au", "3a", 0, 0, 0.7445], ["Zn", "3a", 0, 0, 0.4246]], "relaxed_in": "r²SCAN", "starting_structure": "a calculated one from the Alexandria database"}, "values": {"plasma_frequency_eV": 1.71, "rms_fermi_velocity_1e5_m_per_s": 2.77, "resistivity_times_mean_free_path_1e-16_ohm_m2": 49.1, "lowest_plasma_frequency_eV": 1.59, "highest_plasma_frequency_eV": 1.93, "resistivity_times_mean_free_path_along_best_axis_1e-16_ohm_m2": 40.4, "resistivity_times_mean_free_path_along_worst_axis_1e-16_ohm_m2": 55.1}, "ground_state": {"method": "r²SCAN", "program": "dft", "energy_above_hull_meV_per_atom": 53, "magnetic_order": "none"}, "notes_on_the_results": {"notes": ["The plasma frequency is 1.59 eV in the ab plane and 1.93 along c, with a root mean square of 1.71. On their own k-mesh, these sums have 0.64 states per eV and atom at the Fermi level.", "The resistivity times λ is 55.1 × 10⁻¹⁶ Ω m² in the ab plane and 40.4 along c, with a harmonic mean of 49.1."]}, "run_times": {"this_property": ["r²SCAN single point with band energies, 7 runs (10 atoms, 100 k-points): from 14 s (bands at 36 k-points) to 58 s (bands at 604 k-points) on 16 vCPUs (AMD EPYC), summing to 4.3 min.", "BoltzTraP2, band interpolation and Boltzmann transport, 4 runs (10 atoms, 6 bands): from 2 s (36 irreducible k-points) to 4 s (604 irreducible k-points) on 4 vCPUs (AMD EPYC), summing to 10 s.", "Together these used 69 vCPU-minutes."]}}